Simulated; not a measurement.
{"formula": "ZnH2Se2O8", "space_group": "P2_1/c", "property": "Seebeck coefficient against doping and temperature", "of": {"carriers": "holes"}, "method": {"name": "Boltzmann equation at a constant relaxation time, on HSE06's bands with spin–orbit coupling, as our own script fitted them to its levels and r²SCAN's", "program": "The DFT code and BoltzTraP2 26.3.1", "known_error": "In our only tests with gaps over 1 eV in r²SCAN, on three oxides and TiCoSb, whose gaps reach 2.2 eV, it fell short of all 14 measured coefficients, typically by a third. Our checks add no k-points between the lines that a note describes, so a value can occasionally be off by several times what they show, above all where many bands cross near an edge, as in a supercell."}, "notes": ["Each mass is that of one parabolic band with as many holes and the same conductivity or Seebeck coefficient.", "The values without an axis are for grains of all orientations side by side. In so low a symmetry the axes are the conductivity's principal ones, which are found anew at each doping and temperature.", "While one sign of carrier conducts, the coefficient depends on how the relaxation time changes with energy, and not on its length. The second set of values has scattering in proportion to the density of states, which in doped crystals missed measurements by more, nearly always falling short, and sometimes had the wrong sign.", "Doping only moves the Fermi level in the static crystal's bands, which is crude at 10²¹ per cm³. Phonon drag and polarons are left out, and whether the crystal can be so doped or so heated isn't calculated.", "The remaining notes are on the crystal's structure and ground state.", "The gap in r²SCAN is typically 20 to 30% too narrow, by our tests."], "caution": "Some of these results are doubtful; see the notes after them.", "values": {"net_doping_per_cm3": [1e+18, 1e+19, 1e+20, 1e+21], "seebeck_coefficient_microvolt_per_K": {"300 K": [722, 524, 328, 150], "600 K": [808, 609, 411, 218], "900 K": [850, 652, 454, 257]}, "seebeck_coefficient_with_scattering_by_density_of_states_microvolt_per_K": {"300 K": [648, 450, 256, 89], "600 K": [751, 553, 355, 166], "900 K": [806, 608, 410, 216]}, "seebeck_coefficient_by_axis_microvolt_per_K": {"best conducting": {"300 K": [717, 519, 323, 145], "600 K": [798, 600, 402, 207], "900 K": [839, 640, 442, 245]}, "second": {"300 K": [710, 512, 316, 142], "600 K": [807, 608, 411, 220], "900 K": [856, 658, 460, 264]}, "third": {"300 K": [757, 559, 362, 175], "600 K": [829, 631, 433, 236], "900 K": [864, 665, 467, 269]}}, "conductivity_over_relaxation_time_1e18_per_ohm_m_s": {"300 K": [0.0055, 0.054, 0.54, 4.7], "600 K": [0.0036, 0.036, 0.36, 3.3], "900 K": [0.0027, 0.027, 0.26, 2.5]}, "conductivity_over_relaxation_time_by_axis_1e18_per_ohm_m_s": {"best conducting": {"300 K": [0.0083, 0.083, 0.81, 7.0], "600 K": [0.0051, 0.051, 0.51, 4.6], "900 K": [0.0036, 0.036, 0.36, 3.4]}, "second": {"300 K": [0.0052, 0.051, 0.5, 4.2], "600 K": [0.0032, 0.032, 0.32, 2.9], "900 K": [0.0024, 0.024, 0.24, 2.3]}, "third": {"300 K": [0.0029, 0.029, 0.3, 3.0], "600 K": [0.0024, 0.024, 0.24, 2.3], "900 K": [0.002, 0.02, 0.2, 1.9]}}, "fermi_level_below_the_valence_band_top_eV": {"300 K": [-0.15, -0.09, -0.03, 0.04], "600 K": [-0.37, -0.25, -0.13, -0.01], "900 K": [-0.62, -0.44, -0.26, -0.07]}, "conductivity_mass_in_electron_masses": {"300 K": [5.2, 5.2, 5.3, 6.0], "600 K": [7.9, 7.9, 7.9, 8.6], "900 K": [11, 11, 11, 11]}, "seebeck_mass_in_electron_masses": {"300 K": [5.9, 5.9, 5.9, 6.1], "600 K": [5.7, 5.7, 5.7, 5.6], "900 K": [5.3, 5.3, 5.3, 5.2]}, "highest_power_factor_over_relaxation_time_1e10_W_per_m_K2_s": {"300 K": 11, "600 K": 15, "900 K": 16}, "doping_at_that_power_factor_per_cm3": {"300 K": 9e+20, "600 K": 1e+21, "900 K": 1e+21}, "seebeck_coefficient_at_that_power_factor_microvolt_per_K": {"300 K": 159, "600 K": 218, "900 K": 257}, "gap_of_these_bands_eV": 5.17}, "structure": {"cell": {"a": 5.053, "b": 8.673, "c": 8.266, "beta": 118.89}, "sites": [["Zn", "2a", 0, 0, 0], ["H", "4e", 0.4277, 0.0092, 0.6429], ["Se", "4e", 0.3305, 0.6833, 0.2852], ["O", "4e", 0.0388, 0.6347, 0.3068], ["O", "4e", 0.3086, 0.5883, 0.0965], ["O", "4e", 0.3138, 0.6353, 0.7253], ["O", "4e", 0.3474, 0.1442, 0.0333]], "relaxed_in": "r²SCAN", "starting_structure": "a measured one from the Crystallography Open Database"}, "ground_state": {"method": "r²SCAN", "program": "dft", "energy_above_hull_meV_per_atom": 15, "magnetic_order": "none"}, "notes_on_the_results": {"notes": ["The holes are so heavy that they may hop rather than move in bands, which the calculation assumes.", "The bands are r²SCAN's, corrected by a fit to HSE06's own levels at 37 k-points. Near the edges the fit misses a point that is left out of it by about 5 meV, on average.", "The bands have a gap of 5.17 eV, against a gap of 3.79 eV in r²SCAN with spin–orbit coupling.", "Within 0.3 eV of their top, the valence bands have maxima at Γ (one valley), at the zone-boundary point k = (0, 0.5, 0.5) (one valley, 0.06 eV lower), at the zone-boundary point k = (0.5, 0.5, 0) (one valley, 0.12 eV lower) and at the zone-boundary point k = (0.5, 0, 0) (one valley, 0.19 eV lower). Here k is in the reciprocal axes of the conventional cell. Valleys with a barrier of under 15 meV between them count as one. Where two bands cross, the interpolation can make the crossing look like a valley.", "The sums count the calculated bands' states within 1.2 eV of the band edges, with BoltzTraP2's limit on the Fermi function's argument (fd._FD_XMAX) set to 60. For the second set, our script finds the mean squared velocity at each energy in bins of 0.005 meV, on up to eight randomly shifted k-meshes.", "BoltzTraP2 interpolated the bands from 464 k-points that symmetry leaves distinct, and misses further points near the edges by about 1 meV. The crystal's lattice planes lie up to 8.7 Å apart, so each k-point near a band edge was put on a line of 12 across the zone, at right angles to those planes. As a check, the sums were repeated with lines of half as many, and with a Fourier series that is smoother from one line to the next, each time with other random shifts. That changes the given tables of Seebeck coefficients and conductivities by 4% or less, with a coefficient's size taken as at least 86 μV/K and at most 500.", "The highest power factor is sought among the dopings of 10¹⁷ to 10²¹ per cm³ that give the coefficient the carriers' own sign, and leave the Fermi level within 0.5 eV of the gap. At 600 and 900 K it is still rising at one of those limits."]}, "run_times": {"this_property": ["r²SCAN+SOC single point with band energies, 6 runs (26 atoms, 36 k-points): from 13 s (bands at 7 k-points) to 54 s (bands at 53 k-points) on 16 vCPUs (Intel Xeon), summing to 3.5 min.", "Gaussian-process model of a hybrid's correction to the bands, 3 runs: 2 to 3 s each on 4 vCPUs (Intel Xeon), summing to 7 s.", "HSE06+SOC single point with band energies, 3 runs (26 atoms, 12 k-points, light settings): from 1.7 min to 1.9 min (both of those: bands at 9 k-points) on 32 vCPUs (Intel Xeon), summing to 5.3 min.", "r²SCAN+SOC single point with band energies, 4 runs (26 atoms, 36 k-points, bands at 80 k-points): 58 s to 2.4 min each on 16 vCPUs (Intel Xeon), summing to 6.5 min.", "BoltzTraP2, band interpolation and Boltzmann transport, 3 runs (26 atoms, 17 bands): from 23 s to 32 s (both of those: 464 irreducible k-points) on 4 vCPUs (Intel Xeon), summing to 82 s.", "BoltzTraP2, band interpolation and search for valleys (26 atoms, 17 bands, 150 irreducible k-points): 3 s on 4 vCPUs (Intel Xeon).", "Together these used 5.6 vCPU-hours."]}}